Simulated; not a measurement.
{"material": "amorphous SiO₂/largely crystalline HfO₂ with an oxide layer of 75% Ac and 25% Ga", "family": "dipole layers between amorphous silica and largely crystalline hafnia", "design": {"dopant": "Ac", "codopant": "Ga", "share": 25}, "added_cations_1e14_per_cm2": {"Ac": 5.44, "Ga": 1.81}, "method": "Learned potentials made this structure. NEP89 quenched the two films, and PET-MAD relaxed them, and then, with every mass set to 25 u, melted the middle of the stack at 5000 K, held it at 3200 K for 4.5 ps, cooled it to 1400 K in 9 ps and then to 100 K, and relaxed it. r²SCAN at 500 eV (PAW, Γ point, dipole correction) then relaxed it for up to 12 steps, towards 0.12 eV/Å. Atoms tagged 0 stayed where the potentials put them, and those tagged 2 moved as one body. The undoped stacks' and crystalline oxides' values were calculated beforehand in the DFT code, with the same PAW files. A threshold shift is the vacuum step of a blank, which is the same stack with a layer of HfO₂, less this stack's.", "check_against_measurements": "This method missed its check: for six elements, differences between mean shifts were 0.32 V off, where 0.25 was allowed and predicting no change gives 0.44. That supports a large change's direction, and not its size. The other quantities are unchecked. No measured shift was compared for Ac. No measured shift was compared for Ga.", "limits": "There is no silicon channel, gate metal or fixed charge, and the layer was put at the interface by hand. The potentials have no explicit long-range electrostatics. PET-MAD's energies favour large dipoles more than r²SCAN's do, so it probably exaggerates differences between layers. The slab's free faces can set its gap. The melt's height is fixed by an assumed volume for each oxide, which the added thickness mostly repeats.", "note": "This is one small glass. Its step scatters from glass to glass by 0.6 to 1.2 V, depending on the layer, so only the mean of many is a prediction. A state's shares are as the DFT code divides it among the atoms, and another division would give other shares.", "zero_of_the_shifts": "The blank only adds HfO₂ to HfO₂, which should shift nothing, yet its vacuum step lies 0.26 ± 0.05 V from that of the stack with no layer, for an unknown cause. So the zero of these shifts is unsure by about that much, and those from the blank were mostly more negative than the measured ones.", "threshold_shift_of_all_cells_V": {"mean": -0.491, "standard_error": 0.072, "cells": 126, "mean_from_the_stack_with_no_layer": -0.238}, "r2SCAN": {"vacuum_step_hafnia_less_silica_eV": -0.378, "slab_gap_eV": 4.006, "highest_filled_state_shares": {"Si": 0.0, "O": 0.95, "Hf": 0.05, "Ac": 0.0, "Ga": 0.0}, "lowest_empty_state_shares": {"Si": 0.09, "O": 0.66, "Hf": 0.11, "Ac": 0.09, "Ga": 0.06}, "threshold_shift_V": -1.474, "largest_force_left_eV_per_angstrom": 0.093, "dopants": {"Ac": {"effective_coordination_number": 6.07, "oxygen_bond_angstrom": 2.575, "share_of_its_oxygens_on_Si": 0.48, "share_of_its_oxygens_on_Hf": 0.52}, "Ga": {"effective_coordination_number": 3.86, "oxygen_bond_angstrom": 1.852, "share_of_its_oxygens_on_Si": 0.5, "share_of_its_oxygens_on_Hf": 0.38}}, "Si_O_Si_bridges": 43, "oxygens_on_one_Si": 10, "O_O_bonds": 0}, "structure_from_the_learned_potentials": {"cell_angstrom": [10.5, 10.5, 29.0], "elements": "Si Si Si O O O O O Si O O O O O O O O O Si O Si O O O Si O O O O O Si O Si O O Si Si O Si Si Si O O O Si O O O Si O O Si O Si Si O O O O O O O O Si O O O Si Si O Si Si Hf O O Hf Hf O Hf O O O O O O Hf O Hf O Hf Hf O O Hf Hf O O O O Hf O O Hf O O O O Hf Hf Hf O Hf O O O O O Hf O O O O O Hf O Hf Hf O Hf O O O Hf O Hf O O O O O Hf O O O O O Ac Ac Ga Ac O O O Ac O O O O Ac O O Ga Ac O", "tags": "10100011001001011011010010101011010110001111011001101101000110010101100012212221222112122222121212221112112111221111212111212122111122222121112111111111111111111111", "positions_angstrom": [[6.017, 7.702, 11.096], [5.356, 6.507, 5.678], [5.515, 1.684, 9.039], [4.18, 5.397, 5.517], [1.628, 4.806, 5.446], [1.114, 8.47, 7.612], [4.94, 2.545, 10.316], [3.147, 5.087, 12.831], [8.049, 5.33, 5.89], [6.78, 2.412, 8.343], [0.092, 0.398, 12.222], [6.089, 2.103, 5.826], [2.906, 4.525, 7.742], [2.402, 1.768, 12.354], [0.042, 10.028, 5.814], [10.399, 4.465, 11.763], [5.421, 7.95, 9.632], [6.75, 5.894, 5.085], [2.805, 5.606, 8.946], [5.779, 9.176, 11.892], [1.043, 8.726, 6.02], [7.56, 7.453, 11.177], [2.514, 9.02, 5.461], [9.442, 9.755, 8.146], [0.42, 1.786, 9.301], [4.476, 9.098, 7.364], [0.682, 8.77, 10.279], [7.927, 3.803, 6.399], [2.322, 9.704, 11.945], [8.487, 1.21, 6.595], [0.239, 4.611, 10.176], [1.52, 0.819, 9.999], [0.017, 8.71, 8.77], [0.636, 7.821, 12.884], [3.513, 2.834, 5.805], [1.598, 0.642, 11.603], [9.246, 1.192, 11.74], [0.571, 7.324, 5.36], [4.574, 1.642, 6.178], [4.758, 7.742, 8.198], [5.779, 2.806, 11.735], [9.534, 1.63, 10.185], [6.108, 0.333, 9.806], [5.264, 3.484, 13.09], [0.358, 5.767, 5.799], [0.904, 3.288, 9.535], [8.073, 0.015, 11.726], [5.62, 6.753, 7.261], [9.351, 6.058, 8.325], [1.353, 5.728, 9.74], [9.287, 4.929, 9.487], [4.083, 9.208, 5.784], [3.792, 5.223, 10.192], [1.08, 7.727, 14.562], [9.804, 0.37, 7.018], [9.563, 7.449, 9.052], [4.896, 7.964, 5.059], [0.142, 5.61, 7.42], [4.504, 1.344, 7.782], [10.107, 7.82, 15.295], [2.748, 7.3, 11.414], [0.369, 1.413, 7.722], [4.37, 0.25, 5.36], [3.672, 5.968, 11.628], [9.456, 5.36, 5.064], [1.86, 9.056, 14.943], [3.315, 7.041, 8.365], [1.533, 8.308, 11.566], [6.472, 0.053, 11.348], [8.207, 6.273, 7.211], [3.06, 4.377, 6.118], [7.349, 2.369, 6.807], [5.593, 2.951, 18.611], [10.021, 5.296, 23.885], [6.524, 8.103, 23.94], [8.039, 8.906, 19.786], [1.275, 9.254, 23.509], [10.023, 0.046, 23.886], [8.272, 4.003, 23.514], [5.202, 7.451, 17.611], [1.273, 7.784, 22.118], [1.271, 5.259, 21.927], [3.022, 5.296, 23.88], [3.045, 1.319, 20.379], [7.96, 5.402, 17.827], [3.023, 1.42, 22.41], [8.472, 8.142, 17.975], [8.275, 9.253, 23.513], [6.52, 2.853, 23.941], [6.522, 1.417, 22.416], [1.272, 4.004, 23.508], [8.27, 2.532, 22.127], [7.789, 9.732, 15.502], [3.024, 6.67, 22.41], [8.353, 5.186, 19.812], [4.781, 0.009, 21.928], [4.952, 3.017, 16.571], [3.024, 8.106, 23.936], [4.778, 5.26, 21.929], [4.773, 4.004, 23.511], [4.417, 1.282, 18.302], [3.081, 6.771, 20.196], [8.912, 6.711, 16.691], [8.274, 7.783, 22.124], [7.352, 2.312, 17.784], [6.815, 6.616, 20.197], [8.272, 5.256, 21.93], [3.079, 2.122, 16.848], [8.887, 3.552, 16.928], [1.284, 7.584, 19.644], [4.775, 7.784, 22.122], [10.021, 1.418, 22.413], [8.376, 0.086, 18.823], [7.496, 3.864, 15.532], [9.405, 1.825, 16.097], [6.289, 1.355, 20.209], [8.272, 0.007, 21.931], [6.096, 8.592, 16.19], [6.522, 5.294, 23.887], [10.113, 1.365, 20.331], [1.522, 1.084, 17.836], [10.116, 5.058, 16.255], [1.271, 0.009, 21.926], [8.258, 1.942, 19.698], [10.026, 8.105, 23.936], [4.925, 6.535, 19.34], [4.776, 9.254, 23.511], [1.271, 2.533, 22.119], [1.362, 0.412, 19.752], [5.179, 10.362, 15.924], [1.136, 6.792, 17.843], [6.11, 9.11, 19.688], [6.524, 6.667, 22.414], [4.773, 2.534, 22.121], [10.022, 6.668, 22.412], [6.523, 0.044, 23.889], [3.024, 0.046, 23.879], [2.812, 9.341, 19.575], [3.021, 2.856, 23.934], [4.705, 4.716, 18.757], [4.564, 10.448, 19.836], [9.403, 3.569, 18.968], [10.023, 2.855, 23.938], [9.929, 6.691, 20.233], [7.027, 3.72, 19.955], [2.188, 3.885, 16.385], [5.776, 5.266, 14.609], [3.817, 10.019, 14.012], [8.546, 4.123, 12.264], [9.973, 10.176, 16.858], [8.996, 2.344, 12.846], [0.193, 9.249, 19.304], [7.181, 3.418, 11.251], [8.444, 7.885, 13.268], [8.006, 5.531, 13.262], [5.165, 6.592, 11.962], [5.871, 1.196, 12.346], [7.431, 7.01, 15.48], [1.738, 3.507, 13.779], [2.8, 1.528, 15.046], [1.76, 6.308, 14.923], [1.41, 5.51, 16.588], [6.855, 1.552, 15.311], [5.123, 7.955, 14.643]]}, "structure_after_r2SCAN": {"cell_angstrom": [10.5, 10.5, 29.0], "elements": "Si Si Si O O O O O Si O O O O O O O O O Si O Si O O O Si O O O O O Si O Si O O Si Si O Si Si Si O O O Si O O O Si O O Si O Si Si O O O O O O O O Si O O O Si Si O Si Si Hf O O Hf Hf O Hf O O O O O O Hf O Hf O Hf Hf O O Hf Hf O O O O Hf O O Hf O O O O Hf Hf Hf O Hf O O O O O Hf O O O O O Hf O Hf Hf O Hf O O O Hf O Hf O O O O O Hf O O O O O Ac Ac Ga Ac O O O Ac O O O O Ac O O Ga Ac O", "tags": "10100011001001011011010010101011010110001111011001101101000110010101100012212221222112122222121212221112112111221111212111212122111122222121112111111111111111111111", "positions_angstrom": [[6.106, 7.758, 11.046], [5.356, 6.507, 5.678], [5.517, 1.697, 9.035], [4.18, 5.397, 5.517], [1.628, 4.806, 5.446], [1.114, 8.47, 7.612], [5.009, 2.578, 10.313], [3.255, 5.098, 12.745], [8.049, 5.33, 5.89], [6.78, 2.412, 8.343], [0.224, 0.451, 12.153], [6.089, 2.103, 5.826], [2.906, 4.525, 7.742], [2.537, 1.788, 12.376], [0.042, 10.028, 5.814], [10.512, 4.385, 11.708], [5.453, 7.969, 9.595], [6.75, 5.894, 5.085], [2.86, 5.599, 8.957], [5.85, 9.252, 11.788], [1.043, 8.726, 6.02], [7.659, 7.608, 11.038], [2.514, 9.02, 5.461], [9.442, 9.755, 8.146], [0.509, 1.834, 9.266], [4.476, 9.098, 7.364], [0.779, 8.803, 10.214], [7.927, 3.803, 6.399], [2.565, 9.794, 11.747], [8.487, 1.21, 6.595], [0.316, 4.618, 10.14], [1.645, 0.927, 9.961], [0.017, 8.71, 8.77], [0.952, 7.996, 12.762], [3.513, 2.834, 5.805], [1.751, 0.706, 11.562], [9.355, 1.201, 11.664], [0.571, 7.324, 5.36], [4.574, 1.642, 6.178], [4.758, 7.742, 8.198], [5.974, 2.893, 11.65], [9.629, 1.68, 10.131], [6.154, 0.34, 9.717], [5.662, 3.59, 13.051], [0.358, 5.767, 5.799], [0.963, 3.35, 9.388], [8.217, -0.005, 11.561], [5.62, 6.753, 7.261], [9.351, 6.058, 8.325], [1.417, 5.752, 9.745], [9.337, 4.946, 9.495], [4.083, 9.208, 5.784], [3.907, 5.208, 10.132], [1.487, 8.098, 14.38], [9.804, 0.37, 7.018], [9.58, 7.448, 9.049], [4.896, 7.964, 5.059], [0.142, 5.61, 7.42], [4.504, 1.344, 7.782], [10.534, 8.111, 15.108], [2.959, 7.343, 11.24], [0.369, 1.413, 7.722], [4.37, 0.25, 5.36], [3.816, 5.976, 11.574], [9.456, 5.36, 5.064], [2.085, 9.542, 14.716], [3.315, 7.041, 8.365], [1.795, 8.396, 11.407], [6.606, 0.075, 11.235], [8.207, 6.273, 7.211], [3.06, 4.377, 6.118], [7.349, 2.369, 6.807], [6.433, 3.336, 18.339], [10.854, 5.689, 23.592], [7.357, 8.496, 23.648], [8.831, 9.196, 19.52], [2.108, 9.647, 23.217], [10.856, 0.438, 23.593], [9.105, 4.396, 23.221], [5.876, 7.804, 17.378], [2.106, 8.177, 21.826], [2.104, 5.652, 21.634], [3.855, 5.689, 23.588], [3.858, 1.708, 20.096], [8.583, 5.643, 17.592], [3.856, 1.813, 22.118], [9.22, 8.429, 17.728], [9.108, 9.646, 23.221], [7.353, 3.246, 23.648], [7.355, 1.81, 22.123], [2.105, 4.397, 23.216], [9.103, 2.925, 21.835], [8.339, 10.06, 15.256], [3.857, 7.063, 22.118], [9.178, 5.515, 19.52], [5.614, 0.402, 21.635], [5.704, 3.464, 16.309], [3.857, 8.499, 23.643], [5.611, 5.653, 21.636], [5.606, 4.396, 23.218], [5.234, 1.704, 18.038], [3.904, 7.156, 19.952], [9.41, 6.991, 16.425], [9.106, 8.176, 21.832], [8.171, 2.602, 17.484], [7.652, 7.0, 19.918], [9.105, 5.649, 21.638], [3.814, 2.552, 16.656], [9.616, 3.851, 16.604], [2.113, 7.976, 19.368], [5.608, 8.177, 21.83], [10.854, 1.81, 22.121], [9.187, 0.4, 18.584], [8.226, 4.152, 15.24], [10.432, 2.306, 15.672], [7.106, 1.726, 19.929], [9.105, 0.4, 21.638], [6.636, 8.972, 15.906], [7.355, 5.687, 23.595], [10.944, 1.75, 20.053], [2.296, 1.471, 17.58], [10.793, 5.445, 15.99], [2.104, 0.402, 21.634], [9.084, 2.262, 19.406], [10.859, 8.498, 23.644], [5.729, 6.908, 19.106], [5.609, 9.647, 23.219], [2.104, 2.926, 21.827], [2.175, 0.784, 19.452], [5.677, 10.713, 15.685], [2.022, 7.14, 17.638], [6.906, 9.475, 19.414], [7.357, 7.06, 22.122], [5.606, 2.927, 21.829], [10.855, 7.061, 22.12], [7.356, 0.437, 23.597], [3.857, 0.439, 23.587], [3.646, 9.73, 19.309], [3.854, 3.249, 23.642], [5.53, 5.089, 18.525], [5.382, 10.84, 19.546], [10.201, 3.916, 18.666], [10.856, 3.248, 23.646], [10.726, 7.094, 19.956], [7.857, 4.056, 19.71], [2.884, 4.291, 16.188], [6.177, 5.48, 14.573], [4.19, 10.345, 13.833], [8.635, 4.188, 12.122], [10.684, 10.487, 16.524], [8.972, 2.327, 12.749], [1.032, 9.629, 18.954], [7.336, 3.473, 11.03], [8.777, 8.039, 13.039], [8.189, 5.687, 13.001], [5.312, 6.6, 11.89], [6.095, 1.269, 12.227], [7.898, 7.272, 15.264], [1.836, 3.541, 13.861], [3.412, 1.918, 14.91], [2.398, 6.843, 14.754], [2.093, 5.916, 16.337], [7.396, 1.87, 14.979], [5.664, 8.3, 14.395]]}, "run_times": ["melt and quench of 2 cells with the learned potential PET-MAD, 64 runs (164 atoms): 3,773 to 7,438 s each on 4 vCPUs (AMD EPYC).", "r²SCAN relaxation, 128 runs (164 atoms): 340 to 8,489 s each on 16 vCPUs (AMD EPYC, Intel Xeon).", "HSE06 single point, 4 runs (164 atoms): 819 to 1,460 s each on 16 vCPUs (AMD EPYC)."]}